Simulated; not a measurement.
{"material": "amorphous SiO₂/largely crystalline HfO₂ with an oxide layer of 75% Sc and 25% Ba", "family": "dipole layers between amorphous silica and largely crystalline hafnia", "design": {"dopant": "Ba", "codopant": "Sc", "share": 75}, "added_cations_1e14_per_cm2": {"Ba": 1.81, "Sc": 5.44}, "method": "Learned potentials made this structure. NEP89 quenched the two films, and PET-MAD relaxed them, and then, with every mass set to 25 u, melted the middle of the stack at 5000 K, held it at 3200 K for 4.5 ps, cooled it to 1400 K in 9 ps and then to 100 K, and relaxed it. r²SCAN at 500 eV (PAW, Γ point, dipole correction) then relaxed it for up to 12 steps, towards 0.12 eV/Å. Atoms tagged 0 stayed where the potentials put them, and those tagged 2 moved as one body. The undoped stacks' and crystalline oxides' values were calculated beforehand in the DFT code, with the same PAW files. A threshold shift is the vacuum step of a blank, which is the same stack with a layer of HfO₂, less this stack's.", "check_against_measurements": "This method missed its check: for six elements, differences between mean shifts were 0.32 V off, where 0.25 was allowed and predicting no change gives 0.44. That supports a large change's direction, and not its size. The other quantities are unchecked. No measured shift was compared for Ba. Measured with Sc alone, in other stacks: −0.05 V for a whole film of its oxide, with fixed charge taken out (Adachi et al., ECS Transactions 11(4), 157, 2007).", "limits": "There is no silicon channel, gate metal or fixed charge, and the layer was put at the interface by hand. The potentials have no explicit long-range electrostatics. PET-MAD's energies favour large dipoles more than r²SCAN's do, so it probably exaggerates differences between layers. The slab's free faces can set its gap. The melt's height is fixed by an assumed volume for each oxide, which the added thickness mostly repeats.", "note": "This is one small glass. Its step scatters from glass to glass by 0.6 to 1.2 V, depending on the layer, so only the mean of many is a prediction. A state's shares are as the DFT code divides it among the atoms, and another division would give other shares.", "zero_of_the_shifts": "The blank only adds HfO₂ to HfO₂, which should shift nothing, yet its vacuum step lies 0.26 ± 0.05 V from that of the stack with no layer, for an unknown cause. So the zero of these shifts is unsure by about that much, and those from the blank were mostly more negative than the measured ones.", "threshold_shift_of_all_cells_V": {"mean": -0.555, "standard_error": 0.081, "cells": 128, "mean_from_the_stack_with_no_layer": -0.291}, "r2SCAN": {"vacuum_step_hafnia_less_silica_eV": -0.106, "slab_gap_eV": 3.596, "highest_filled_state_shares": {"Si": 0.0, "O": 0.95, "Hf": 0.05, "Ba": 0.0, "Sc": 0.0}, "lowest_empty_state_shares": {"Si": 0.0, "O": 0.43, "Hf": 0.56, "Ba": 0.0, "Sc": 0.01}, "threshold_shift_V": -1.054, "largest_force_left_eV_per_angstrom": 0.271, "dopants": {"Ba": {"effective_coordination_number": 5.07, "oxygen_bond_angstrom": 2.704, "share_of_its_oxygens_on_Si": 0.42, "share_of_its_oxygens_on_Hf": 0.58}, "Sc": {"effective_coordination_number": 5.16, "oxygen_bond_angstrom": 2.095, "share_of_its_oxygens_on_Si": 0.22, "share_of_its_oxygens_on_Hf": 0.78}}, "Si_O_Si_bridges": 44, "oxygens_on_one_Si": 8, "O_O_bonds": 0}, "structure_from_the_learned_potentials": {"cell_angstrom": [10.5, 10.5, 29.0], "elements": "Si Si O O Si O Si O Si Si O O O O O O Si O O Si O O Si O O O O O Si O O O O Si O O Si Si O O Si O Si Si O O Si Si O O O O O O Si O O O O O O O Si O O Si O Si Si O O Si O O O O O O Hf O Hf O O O Hf O O O O O O O Hf O O Hf O O O Hf O Hf Hf Hf Hf O Hf O Hf Hf O Hf O O O O O Hf O O Hf Hf O O Hf Hf O O O O O O O O O Hf Hf O O O Hf O Hf Hf Ba O O O Sc O Ba O Sc O O O Sc Sc Sc O O O Sc", "tags": "0101000011100001110111100100111111100110000111000101011000111001111011102221111221112111112212221111212212212112212121122121211112111222112111121111111111111111111", "positions_angstrom": [[4.026, 0.804, 6.005], [8.883, 4.42, 10.246], [7.85, 9.579, 5.159], [5.52, 5.194, 9.605], [6.425, 9.243, 5.917], [7.815, 1.216, 8.373], [9.622, 6.257, 5.835], [5.628, 2.714, 8.653], [2.898, 9.391, 10.554], [2.428, 2.743, 10.634], [6.479, 7.562, 14.189], [0.784, 2.546, 5.314], [5.471, 4.987, 5.366], [0.204, 5.222, 5.134], [9.85, 6.064, 7.453], [6.445, 7.58, 9.748], [6.925, 2.077, 9.443], [1.993, 9.782, 9.275], [6.724, 6.075, 7.427], [6.685, 6.154, 9.037], [10.176, 4.252, 9.312], [3.48, 3.84, 10.056], [0.556, 4.561, 12.197], [9.876, 7.841, 5.488], [8.093, 5.905, 5.325], [4.39, 9.98, 10.29], [2.8, 4.302, 5.254], [1.184, 4.244, 7.327], [6.493, 4.036, 15.495], [6.334, 1.226, 10.69], [1.402, 6.285, 9.164], [2.108, 1.837, 9.346], [7.903, 3.141, 10.182], [4.657, 4.004, 8.95], [3.921, 4.652, 17.489], [3.598, 0.368, 7.539], [8.024, 10.09, 8.283], [1.542, 6.934, 10.646], [6.688, 4.815, 16.984], [4.524, 2.376, 5.849], [1.084, 0.961, 5.618], [5.212, 10.276, 5.533], [9.383, 9.387, 5.729], [7.408, 8.457, 10.713], [9.479, 4.759, 11.735], [1.089, 3.299, 11.319], [1.238, 4.073, 5.715], [2.177, 0.593, 8.328], [4.113, 4.438, 7.506], [4.796, 0.397, 12.754], [6.049, 7.687, 5.518], [2.93, 7.773, 10.708], [2.629, 0.649, 5.137], [8.232, 9.446, 9.73], [5.49, 0.017, 11.346], [6.734, 9.429, 7.519], [9.28, 9.691, 7.334], [1.032, 0.646, 7.205], [8.081, 5.674, 9.668], [1.612, 5.75, 11.744], [0.348, 7.928, 11.017], [10.432, 10.447, 5.036], [4.257, 4.004, 5.949], [6.515, 9.347, 11.713], [5.028, 3.382, 15.19], [9.804, 8.389, 12.198], [8.368, 7.595, 11.692], [0.467, 5.274, 8.347], [3.185, 0.713, 12.805], [9.431, 2.848, 19.335], [2.645, 0.842, 14.283], [6.55, 6.152, 5.832], [5.574, 9.698, 23.152], [8.04, 8.279, 21.809], [3.025, 9.822, 23.265], [9.56, 9.931, 12.271], [6.97, 4.835, 14.189], [0.289, 1.116, 21.247], [1.022, 1.139, 15.506], [0.048, 9.85, 23.308], [9.876, 1.275, 22.955], [1.495, 8.253, 17.491], [0.261, 8.152, 21.241], [9.396, 4.333, 17.25], [9.643, 4.613, 22.822], [9.398, 6.385, 19.049], [9.316, 8.365, 17.417], [4.055, 8.556, 17.317], [6.633, 3.127, 19.111], [0.314, 4.646, 21.196], [3.136, 6.48, 23.193], [8.064, 4.427, 21.638], [5.272, 1.344, 19.223], [0.64, 2.938, 23.102], [8.509, 6.305, 23.283], [6.796, 9.884, 21.582], [10.127, 2.413, 15.103], [0.065, 9.928, 15.267], [6.716, 6.398, 19.397], [0.454, 4.343, 15.77], [5.604, 1.223, 21.346], [5.325, 4.813, 19.023], [4.279, 8.162, 22.703], [1.969, 2.934, 21.576], [2.906, 6.596, 17.148], [2.792, 8.189, 21.289], [1.681, 9.885, 21.659], [3.986, 1.336, 17.45], [4.331, 0.975, 22.956], [8.04, 9.894, 17.984], [6.711, 8.247, 17.396], [9.701, 7.954, 22.86], [0.449, 6.365, 23.164], [9.154, 1.054, 17.521], [2.87, 4.727, 21.348], [5.524, 8.162, 21.075], [5.857, 1.666, 23.964], [0.06, 1.128, 19.12], [4.134, 6.592, 18.954], [8.727, 2.885, 23.664], [7.005, 6.254, 21.766], [0.018, 4.698, 19.126], [8.115, 0.795, 22.234], [5.967, 10.268, 15.255], [4.399, 4.862, 22.857], [8.064, 2.817, 17.748], [9.987, 7.591, 13.596], [1.443, 9.899, 19.59], [9.425, 9.888, 19.449], [3.556, 2.939, 23.027], [8.897, 6.509, 15.674], [1.286, 6.273, 15.762], [4.277, 10.041, 19.395], [5.628, 6.691, 23.14], [2.809, 1.071, 21.435], [1.763, 6.389, 21.595], [2.751, 3.061, 17.86], [5.452, 4.936, 21.143], [6.088, 4.218, 23.644], [1.478, 2.802, 19.508], [0.167, 8.109, 19.043], [6.783, 9.898, 19.576], [5.32, 8.191, 19.001], [6.917, 2.732, 22.724], [4.08, 5.295, 13.642], [7.31, 2.622, 15.773], [4.033, 6.794, 15.536], [6.606, 1.024, 17.669], [8.06, 6.486, 17.522], [2.403, 10.058, 11.952], [8.345, 0.645, 13.972], [2.009, 3.057, 15.912], [2.795, 9.961, 18.045], [1.395, 1.018, 17.523], [1.342, 6.458, 19.57], [1.397, 4.686, 17.694], [8.039, 6.542, 13.881], [10.493, 7.896, 15.643], [5.482, 8.363, 15.644], [0.687, 4.49, 13.753], [3.181, 2.064, 11.885], [4.142, 3.005, 19.462], [5.427, 1.442, 15.977]]}, "structure_after_r2SCAN": {"cell_angstrom": [10.5, 10.5, 29.0], "elements": "Si Si O O Si O Si O Si Si O O O O O O Si O O Si O O Si O O O O O Si O O O O Si O O Si Si O O Si O Si Si O O Si Si O O O O O O Si O O O O O O O Si O O Si O Si Si O O Si O O O O O O Hf O Hf O O O Hf O O O O O O O Hf O O Hf O O O Hf O Hf Hf Hf Hf O Hf O Hf Hf O Hf O O O O O Hf O O Hf Hf O O Hf Hf O O O O O O O O O Hf Hf O O O Hf O Hf Hf Ba O O O Sc O Ba O Sc O O O Sc Sc Sc O O O Sc", "tags": "0101000011100001110111100100111111100110000111000101011000111001111011102221111221112111112212221111212212212112212121122121211112111222112111121111111111111111111", "positions_angstrom": [[4.026, 0.804, 6.005], [8.868, 4.403, 10.232], [7.85, 9.579, 5.159], [5.506, 5.2, 9.594], [6.425, 9.243, 5.917], [7.815, 1.216, 8.373], [9.622, 6.257, 5.835], [5.628, 2.714, 8.653], [2.958, 9.314, 10.497], [2.411, 2.723, 10.622], [7.45, 7.838, 14.651], [0.784, 2.546, 5.314], [5.471, 4.987, 5.366], [0.204, 5.222, 5.134], [9.85, 6.064, 7.453], [6.491, 7.575, 9.775], [6.914, 2.06, 9.441], [2.047, 9.748, 9.237], [6.724, 6.075, 7.427], [6.68, 6.153, 9.042], [10.177, 4.254, 9.318], [3.458, 3.812, 10.031], [0.509, 4.507, 12.19], [9.876, 7.841, 5.488], [8.093, 5.905, 5.325], [4.467, 9.872, 10.264], [2.8, 4.302, 5.254], [1.184, 4.244, 7.327], [6.526, 3.959, 15.543], [6.336, 1.169, 10.656], [1.439, 6.247, 9.152], [2.064, 1.823, 9.342], [7.892, 3.127, 10.167], [4.653, 4.001, 8.953], [3.866, 4.512, 17.457], [3.598, 0.368, 7.539], [8.024, 10.09, 8.283], [1.585, 6.875, 10.643], [6.579, 4.799, 16.992], [4.524, 2.376, 5.849], [1.084, 0.961, 5.618], [5.212, 10.276, 5.533], [9.383, 9.387, 5.729], [7.485, 8.429, 10.736], [9.436, 4.725, 11.739], [1.067, 3.258, 11.317], [1.238, 4.073, 5.715], [2.177, 0.593, 8.328], [4.113, 4.438, 7.506], [4.802, 0.353, 12.709], [6.049, 7.687, 5.518], [2.977, 7.699, 10.662], [2.629, 0.649, 5.137], [8.252, 9.443, 9.73], [5.535, -0.05, 11.334], [6.734, 9.429, 7.519], [9.28, 9.691, 7.334], [1.032, 0.646, 7.205], [8.077, 5.654, 9.648], [1.566, 5.695, 11.751], [0.411, 7.903, 10.978], [10.432, 10.447, 5.036], [4.257, 4.004, 5.949], [6.586, 9.308, 11.756], [5.116, 3.203, 15.208], [9.912, 8.313, 12.208], [8.46, 7.558, 11.696], [0.467, 5.274, 8.347], [3.194, 0.646, 12.74], [9.546, 2.504, 19.347], [2.612, 0.783, 14.194], [6.55, 6.152, 5.832], [5.72, 9.428, 23.131], [8.186, 8.009, 21.788], [3.17, 9.552, 23.244], [9.654, 9.85, 12.334], [7.107, 4.83, 14.332], [0.429, 0.82, 21.226], [1.076, 1.075, 15.508], [0.193, 9.58, 23.287], [10.022, 1.005, 22.934], [1.689, 8.026, 17.419], [0.418, 7.87, 21.215], [9.196, 4.196, 17.439], [9.789, 4.343, 22.801], [9.512, 6.183, 19.112], [9.503, 8.033, 17.342], [4.27, 8.381, 17.262], [6.726, 2.867, 19.022], [0.461, 4.377, 21.199], [3.281, 6.209, 23.172], [8.21, 4.157, 21.617], [5.393, 1.15, 19.19], [0.785, 2.668, 23.081], [8.655, 6.035, 23.262], [6.941, 9.613, 21.561], [10.098, 2.347, 15.354], [0.281, 9.744, 15.316], [6.869, 6.139, 19.411], [0.278, 4.274, 15.82], [5.75, 0.953, 21.325], [5.418, 4.614, 18.964], [4.425, 7.891, 22.682], [2.115, 2.664, 21.555], [3.226, 6.507, 17.037], [2.938, 7.918, 21.268], [1.826, 9.615, 21.638], [4.104, 1.145, 17.429], [4.477, 0.705, 22.935], [8.227, 9.568, 18.006], [6.89, 8.008, 17.438], [9.847, 7.684, 22.839], [0.595, 6.095, 23.143], [9.314, 0.722, 17.505], [3.015, 4.456, 21.327], [5.657, 7.918, 21.056], [6.002, 1.395, 23.943], [0.234, 0.836, 19.111], [4.311, 6.408, 18.905], [8.872, 2.615, 23.643], [7.151, 5.983, 21.744], [0.0, 4.418, 19.191], [8.26, 0.525, 22.213], [5.851, 10.08, 15.177], [4.544, 4.592, 22.836], [8.188, 2.442, 17.746], [10.208, 7.469, 13.566], [1.622, 9.644, 19.538], [9.612, 9.557, 19.429], [3.701, 2.669, 23.005], [9.478, 5.962, 15.665], [1.66, 5.99, 15.743], [4.425, 9.831, 19.356], [5.773, 6.421, 23.118], [2.955, 0.8, 21.413], [1.908, 6.119, 21.574], [2.783, 2.858, 17.796], [5.599, 4.661, 21.107], [6.233, 3.948, 23.623], [1.608, 2.51, 19.524], [0.369, 7.809, 19.015], [6.955, 9.635, 19.568], [5.492, 8.002, 18.998], [7.062, 2.462, 22.703], [3.402, 4.65, 14.06], [7.357, 2.535, 15.838], [4.399, 6.603, 15.443], [6.752, 0.706, 17.627], [8.218, 6.177, 17.558], [2.439, 9.987, 11.881], [8.35, 0.096, 14.199], [2.12, 2.936, 15.793], [2.975, 9.777, 17.982], [1.547, 0.858, 17.482], [1.481, 6.144, 19.52], [1.199, 4.228, 17.666], [8.394, 6.347, 13.971], [10.803, 7.714, 15.666], [5.753, 8.152, 15.637], [0.609, 4.348, 13.748], [3.17, 2.022, 11.855], [4.246, 2.811, 19.375], [5.53, 1.269, 15.971]]}, "run_times": ["melt and quench of 2 cells with the learned potential PET-MAD, 64 runs (163 atoms): 2,089 to 5,390 s each on 4 vCPUs (AMD EPYC, Intel Xeon).", "r²SCAN relaxation, 128 runs (163 atoms): 116 to 1,160 s each on 16 vCPUs (AMD EPYC, Intel Xeon).", "HSE06 single point, 4 runs (163 atoms): 442 to 1,558 s each on 16 vCPUs (AMD EPYC, Intel Xeon)."]}